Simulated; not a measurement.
{"formula": "CrPS4", "space_group": "C2/m", "property": "surface energy and band edges", "of": {"face": "(1 1 1)", "termination": "S, with S at 0.52 Å and Cr at 0.65 Å beneath it as cut"}, "method": {"name": "r²SCAN+rVV10 on a slab, with HSE06 for the band edges that are marked so", "program": "dft", "known_error": "Magnets with a gap are untested, and on ten faces of other crystals ionisation energies were on average 0.8 eV too low in r²SCAN and 0.4 eV off in HSE06, and up to 1.7 and 1.1 too low."}, "notes": ["The slab was started in the crystal's magnetic order, and no other was tried at the face.", "Layers, chains or molecules can stay where the learned potential left them, with forces under the limit, so the outer atoms' moves are unsure.", "The moments are sizes, for each element's outermost atoms, however deep those lie. Each is within a sphere whose radius is about 0.4 of its atom's shortest bond, so a change in that bond at the face changes the value by that alone.", "The cut breaks 3.5 Cr–S (2.46 Å) bonds per nm², for the two new faces together.", "The slab's atoms weren't shaken in DFT, so any distortion that orders the orbitals at the face may have been missed. In our tests with a U on six faces whose ions have a choice of orbitals, shaking lowered two surface energies, by 12 and 23%.", "The slab is bare and stoichiometric. A learned potential (PET-OMat) chose its cut and starting positions, from which r²SCAN+rVV10 relaxed it, with its middle held. A reconstruction may have been missed.", "The remaining notes are on the crystal's structure and ground state.", "Without a U, the gap in r²SCAN+rVV10 of a compound with moments on an open d shell can be several times too narrow.", "r²SCAN+rVV10 can choose the wrong magnetic order, or give one to a crystal that really has none."], "structure": {"cell": {"a": 10.879, "b": 7.267, "c": 6.15, "beta": 92.06}, "sites": [["Cr", "4g", 0, 0.2453, 0], ["P", "4i", 0.2024, 0, 0.8359], ["S", "4i", 0.1294, 0, 0.1457], ["S", "4i", 0.3935, 0, 0.8097], ["S", "8j", 0.1343, 0.2335, 0.7013]], "relaxed_in": "r²SCAN+rVV10", "starting_structure": "a measured one from the Crystallography Open Database", "slab": {"atoms": 120, "thickness_A": 21.3, "surface_cell": {"a": 6.54, "b": 17.45, "gamma": 86.2}}}, "values": {"surface_energy_J_per_m2": 0.35, "ionisation_energy_eV": 5.95, "electron_affinity_eV": 4.61, "ionisation_energy_hse06_eV": 6.43, "electron_affinity_hse06_eV": 4.22, "gap_at_face_eV": 1.34, "tensile_surface_stress_averaged_over_directions_N_per_m": 0.2, "outer_atoms_move_out_from_slab_middle_A": {"S": -0.06}, "moment_within_spheres_of_topmost_atoms_μB": {"Cr": 2.73}, "their_moment_within_spheres_in_the_crystal_μB": {"Cr": 2.72}}, "ground_state": {"method": "r²SCAN+rVV10", "program": "dft", "energy_above_hull_meV_per_atom": 0, "magnetic_order": "antiferromagnetic"}, "notes_on_the_results": {"notes": ["The remaining notes are on the crystal's structure and ground state.", "The crystal's relaxation began in space group C2 with 12 atoms in the primitive cell, and ended within 0.03 Å of the higher symmetry of space group C2/m."]}, "run_times": {"this_property": ["The learned potential PET-OMat, first guess at the structure, which DFT may not use (24 atoms): 11 s on 4 vCPUs (AMD EPYC).", "The learned potential PET-OMat, screening and relaxations of candidate slabs, 3 runs: from 92 s (at most 96 atoms, 1 face) to 5.0 min (at most 96 atoms, 12 faces) on 16 vCPUs (Intel Xeon), summing to 8.8 min.", "r²SCAN+rVV10 relaxation in a fixed cell, 4 runs (spin-polarised, cell with vacuum): from 29 s (24 atoms, 9 k-points, 5 steps) to 96 s (120 atoms, 3 k-points, 4 steps) on 16 vCPUs (AMD EPYC), summing to 3.7 min.", "r²SCAN+rVV10 single point, 8 runs (spin-polarised): from 10 s (24 atoms, 4 k-points, cell with vacuum) to 3.5 min (120 atoms, 8 k-points, cell with vacuum) on 16 vCPUs (AMD EPYC), summing to 7.2 min.", "r²SCAN+rVV10 single point with band energies, 3 runs (spin-polarised): from 12 s (24 atoms, 18 k-points, bands at 1 k-point) to 7.9 min (120 atoms, 8 k-points, bands at 17 k-points, cell with vacuum) on 16 vCPUs (AMD EPYC), summing to 9.7 min.", "HSE06 single point with band energies (24 atoms, 18 k-points, bands at 4 k-points, spin-polarised): 2.2 min on 16 vCPUs (AMD EPYC).", "HSE06 single point (24 atoms, 4 k-points, spin-polarised, cell with vacuum): 4.3 min on 16 vCPUs (AMD EPYC).", "HSE06 single point (72 atoms, 2 k-points, spin-polarised, cell with vacuum): 21 min on 32 vCPUs (AMD EPYC).", "Together these used 21 vCPU-hours.", "These runs were for 2 cuts of its faces together."]}}